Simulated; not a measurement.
{"formula": "Ta2Ir2SnSi", "space_group": "Pm", "property": "refractive index and optical absorption", "method": {"name": "r²SCAN by independent particles, moved to HSE06's gap, without excitons, local fields, phonons or spin–orbit coupling", "program": "dft", "known_error": "In our tests on 54 crystals with direct gaps over 1.2 eV, it missed the refractive index measured below the gap by 3% on average, while Abbe numbers were about a quarter too high, and absorption near the edge was often only half the measured."}, "notes": ["If p, d or f levels of Ir form a band edge, spin–orbit coupling mixes them, which can brighten a weak or forbidden transition, though not one that parity forbids.", "The onsets share the error of HSE06's gap. In our tests on nine compounds of Pd, Pt or Ir without moments, none an oxide, fluoride or chloride, HSE06 missed the measured gap by 0.3 eV on average, either way.", "The remaining notes are on the crystal's structure and ground state.", "In an intermetallic compound, boride, carbide or silicide of a transition metal, the gap in r²SCAN can be too wide as well as too narrow."], "caution": "Some of these results are doubtful; see the notes after them.", "values": {"refractive_index_at_long_wavelengths": 3.89, "electronic_permittivity": 15.1, "refractive_index_at_589_nm": 4.7, "refractive_index_at_589_nm_by_polarisation": {"along b": 4.68, "at 8° from a": 4.69, "nearly perpendicular to the ab plane": 4.73}, "birefringence_at_long_wavelengths": 0.013, "birefringence_at_589_nm": 0.054, "abbe_number": null, "onset_of_direct_absorption_at_1_per_μm_eV": 2.15, "onset_above_band_gap_eV": 0.67, "onset_of_direct_absorption_at_10_per_μm_eV": 2.47, "direct_absorption_at_589_nm_per_μm": 0.64, "efficiency_of_an_ideal_solar_cell_0.5_μm_thick_by_direct_absorption_percent": 14.1}, "structure": {"cell": {"a": 10.49, "b": 4.279, "c": 10.511, "beta": 109.46}, "sites": [["Ta", "1a", 0, 0, 0], ["Ta", "1a", 0.2433, 0, 0.7532], ["Ta", "1a", 0.4924, 0, 0.487], ["Ta", "1a", 0.7507, 0, 0.247], ["Ta", "1b", 0.1212, 0.5, 0.3647], ["Ta", "1b", 0.3694, 0.5, 0.1214], ["Ta", "1b", 0.6266, 0.5, 0.8763], ["Ta", "1b", 0.8677, 0.5, 0.6211], ["Ir", "1a", 0.0007, 0, 0.2415], ["Ir", "1a", 0.2413, 0, 0.9996], ["Ir", "1a", 0.497, 0, 0.7476], ["Ir", "1a", 0.7364, 0, 0.4872], ["Ir", "1b", 0.1184, 0.5, 0.6333], ["Ir", "1b", 0.3683, 0.5, 0.3602], ["Ir", "1b", 0.6326, 0.5, 0.1302], ["Ir", "1b", 0.8799, 0.5, 0.8802], ["Sn", "1a", 0.4979, 0, -0.0001], ["Sn", "1a", 0.7474, 0, 0.746], ["Sn", "1a", 0.9965, 0, 0.4962], ["Sn", "1b", 0.3685, 0.5, 0.6189], ["Si", "1a", 0.2462, 0, 0.2441], ["Si", "1b", 0.1202, 0.5, 0.8749], ["Si", "1b", 0.6209, 0.5, 0.368], ["Si", "1b", 0.8747, 0.5, 0.1223]], "relaxed_in": "r²SCAN", "starting_structure": "a calculated one from the Open Quantum Materials Database"}, "ground_state": {"method": "r²SCAN", "program": "dft", "energy_above_hull_meV_per_atom": 47, "magnetic_order": "none"}, "notes_on_the_results": {"notes": ["Every transition is moved up by 0.44 eV, which makes the least direct gap 1.71 eV, as in HSE06. The band gap in HSE06 is 1.48 eV, and without phonons nothing is absorbed between the two.", "The transition across r²SCAN's least direct gap, at Γ, is forbidden or nearly so: its Kane energy 2|p|²/m is under 0.01 eV. The first transition at that point whose mean Kane energy is 1 eV or more lies 0.57 eV higher.", "Direct absorption that is under 1 per μm, but can still matter in a thick piece, begins at the least direct gap of 1.71 eV.", "The polarisations' onsets lie close together: their spread, from where one reaches 1 per μm to where all do, is 0.06 eV.", "Up to 9 eV, the mean ε₂, smoothed by 0.1 eV, has peaks of 26 at 3.5 eV and 19 at 5.8 eV.", "Light of 589 nm lies above the direct gap, so the index there is the real part of a complex one, which we haven't tested and which can change fast with the wavelength. The mean index rises by 1.0297 from 656 to 486 nm, for an Abbe number of 3.6, which doesn't count, since the crystal absorbs at or near those wavelengths.", "Sunlight (AM1.5G) offers 29.7 mA/cm² above the band gap of 1.48 eV, of which a film 500 nm thick on a mirror, with no reflection at its front, absorbs 13.2 by direct transitions. With only the radiative loss of a perfect absorber with that gap, a film's efficiency would be 14.1%.", "Spin–orbit coupling, which is left out, narrows the least direct gap by 0.08 eV, and may move the onsets by as much."]}, "run_times": {"this_property": ["HSE06 single point with band energies (24 atoms, 48 k-points, bands at 7 k-points): 1.8 min on 32 vCPUs (Intel Xeon).", "r²SCAN single point with independent-particle optics (24 atoms, 40 k-points, 20-point k-mesh for the optics, 324 bands, k·p interpolation between the k-points): 8.0 min on 4 vCPUs (Intel Xeon).", "r²SCAN single point with independent-particle optics (24 atoms, 40 k-points, 1 k-point for the optics, 113 empty bands): 3.5 min on 4 vCPUs (Intel Xeon).", "Together these used 1.7 vCPU-hours."]}}